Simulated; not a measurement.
{"formula": "VNiAu", "space_group": "I4mm", "property": "magnetocrystalline anisotropy and orbital moments", "method": {"name": "r²SCAN with spin–orbit coupling, in the projected form, by second variation, summed by tetrahedra", "program": "dft", "known_error": "On 20 ferromagnetic metals in our tests, given their measured structures and orders, it had the measured easy direction for 16 and the anisotropy constant within a factor of two for 10, but another order can reverse its sign. r²SCAN has no unique form for spins that can tilt. On 60 random magnets with small cells, in the DFT code but with smearing, older PAW data and coarser k-meshes, the spin–orbit part in its multicollinear form, which we trust less, differed from the projected form's by a median of 21%, and had the other sign for 6. In the projected form, second variation came within 10% of self-consistent runs for 56 of the 58 of those that had both."}, "notes": ["With so heavy an element, second variation can be a third off a self-consistent result.", "The anisotropy is for 0 K, and includes the dipolar energy. We haven't tested the orbital moments against measurements.", "The remaining notes are on the crystal's structure and ground state.", "r²SCAN can give a metal moments that are too large, or that the real one lacks, and can choose the wrong order."], "values": {"anisotropy_constant_MJ_per_m3": 5.54, "anisotropy_energy_meV_per_magnetic_atom": 1.4, "easy_axis": "c", "direction_is_clear_of_the_k_point_error": true, "orbital_moments_μB": {"spins along c": {"V": 0.023, "Au": -0.002}, "spins along a": {"V": -0.007, "Au": 0.007}}}, "structure": {"cell": {"a": 3.155, "c": 8.317}, "sites": [["V", "2a", 0, 0, 0], ["Ni", "2a", 0, 0, 0.3575], ["Au", "2a", 0, 0, 0.6812]], "relaxed_in": "r²SCAN", "starting_structure": "a calculated one from the Alexandria database"}, "ground_state": {"method": "r²SCAN", "program": "dft", "energy_above_hull_meV_per_atom": 85, "magnetic_order": "antiferromagnetic"}, "notes_on_the_results": {"notes": ["In the calculated order, spins are parallel out to 4.46 Å, and opposed in all of the V–V pairs at 4.72 Å and in none at 6.31 Å. The real crystal's pattern can be another.", "Spin–orbit coupling is added to the collinear state by second variation. In r²SCAN the spin moments within atomic spheres are V ±1.35, Ni ±0.04, Au ±0.03 μB.", "The easy axis is c. Spins at right angles to it, along a, cost 1.43 meV per magnetic atom more, so K = 5.54 MJ/m³, to within about 0.97 from the k-points and how they are summed.", "In meV per magnetic atom, the energy along a less that along c is made of +0.96 from spin–orbit coupling in second variation with smearing, +0.50 from removing the smearing and −0.03 from the dipolar fields between the atoms (without a sample's shape). Half the change in each element's spin–orbit energy is V −0.14, Ni +0.15, Au +0.88. That splits what two elements cause together equally between them, and would add up to the first part if second order were exact. The shares leave out what removing the smearing adds, so they are at best a rough guide to which element causes the anisotropy.", "Orbital moments are means over a site's atoms, projected on orthogonalised (Löwdin) atomic orbitals, in second variation, and positive where parallel to the atom's spin.", "The dipolar part is summed over the spin density of the run without spin–orbit coupling. It leaves out each atom's field on itself, taking an atom to be all the points that lie nearest to it.", "In its projected form, r²SCAN sees the spin density only along the direction that is being tested, so a tilt of the spins away from that direction has no exchange field.", "The finest k-mesh has 11,664 points. The directions' energies are summed on it by tetrahedra, which have no smearing but converge more slowly with the k-mesh. The density, the spin and orbital moments and the elements' shares have a Gaussian smearing of 0.1 eV. The PAW data and the cutoff, of 528 eV, are the defaults of the DFT code."]}, "run_times": {"this_property": ["r²SCAN single point (6 atoms, 432 k-points, spin-polarised): 45 s on 4 vCPUs (Intel Xeon).", "NumPy and SciPy, dipolar sum over the spin density: 5 s on 4 vCPUs (Intel Xeon).", "r²SCAN single point with force-theorem magnetic anisotropy, continued from the converged state, 2 runs (6 atoms, 432 k-points, spin-polarised): 6.0 min (3,456-point k-mesh for the non-self-consistent bands) and 13 min (11,664-point k-mesh for the non-self-consistent bands) on 4 vCPUs (Intel Xeon).", "Together these used 80 vCPU-minutes."]}}